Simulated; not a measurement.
{"formula": "NaSc(SeO3)2", "space_group": "Pnma", "property": "relaxed structure and ground state", "method": {"name": "PBEsol", "program": "VASP 6.6.1", "in_general": "The crystal is relaxed with density functional theory in VASP, a plane-wave PAW code, using PBEsol, a GGA functional, with spin. DFT starts from a learned potential's guess (PET-MAD or PET-OMat) where that lies near the starting structure, and from the starting structure too where the guess goes far. A few collinear magnetic orders are tried wherever a moment survives, and the relaxation keeps the starting symmetry unless such an order lowers it. All this is at 0 K, for perfectly ordered crystals, without zero-point energy, spin–orbit coupling, a Hubbard U or long-range dispersion forces. VASP gives the energies, forces and stresses, and our own optimiser moves the atoms and the cell, with the stress corrected for the finite cutoff."}, "structure": {"cell": {"a": 12.701, "b": 5.508, "c": 8.165}, "sites": [["Na", "4c", 0.1083, 0.25, 0.0126], ["Sc", "4c", 0.4008, 0.25, 0.2016], ["Se", "4c", 0.207, 0.25, 0.4976], ["Se", "4c", 0.4279, 0.25, 0.7831], ["O", "4c", 0.3366, 0.25, 0.4385], ["O", "4c", 0.4758, 0.25, 0.9784], ["O", "8d", 0.004, 0.5117, 0.1976], ["O", "8d", 0.2113, 0.0062, 0.6281]], "relaxed_in": "PBEsol", "starting_structure": "a measured one from the Crystallography Open Database", "before_relaxation": {"space_group": "Pnma", "cell": {"a": 12.807, "b": 5.465, "c": 8.141}, "sites": [["Na", "4c", 0.1139, 0.25, 0.0119], ["Sc", "4c", 0.4001, 0.25, 0.1999], ["Se", "4c", 0.2076, 0.25, 0.4948], ["Se", "4c", 0.4312, 0.25, 0.7818], ["O", "4c", 0.3338, 0.25, 0.4359], ["O", "4c", 0.4751, 0.25, 0.9762], ["O", "8d", 0.0029, 0.5123, 0.1993], ["O", "8d", 0.2102, 0.0089, 0.6233]]}}, "values": {"volume_Å3_per_atom": 14.28, "density_g_per_cm3": 3.74, "formation_energy_eV_per_atom": -1.783, "band_gap_eV": 3.79, "least_direct_gap_eV": 3.86, "magnetic_order": "none"}, "measured": ["Measured at 298 K: a = 12.807 Å, b = 5.465 Å and c = 8.141 Å (Song and Ok, Inorganic Chemistry, 2015; COD 4342919). The relaxed volume is 0.2% larger. In the measured cell, the relaxed fractional coordinates put every atom within 0.08 Å of its measured place."], "notes_on_the_results": {"notes": ["Relaxed NaSc(SeO₃)₂: space group Pnma, 40 atoms in the primitive cell, 14.28 Å³ per atom, 3.74 g/cm³", "Neighbours: Na has 8 O at 2.47 to 2.91 Å [1 more O at 3.47 Å]. Sc has 6 O at 2.06 to 2.11 Å [ScO₆ octahedron, angles 83 to 94°]. Se1 and Se2 have 3 O at 1.71 to 1.72 Å [SeO₃ trigonal pyramid]. O1 has 1 Se at 1.71 Å, 1 Sc at 2.10 Å (Se–O–Sc 129°) and 2 Na at 2.91 Å. O2 has 1 Se at 1.71 Å and 1 Sc at 2.06 Å (Se–O–Sc 132°). O3 has 1 Se at 1.72 Å, 1 Sc at 2.11 Å (Se–O–Sc 132°) and 2 Na at 2.47 and 2.59 Å. O4 has 1 Se at 1.72 Å, 1 Sc at 2.09 Å (Se–O–Sc 133°) and 1 Na at 2.85 Å. The shortest Na–Sc distance is 3.52 Å and Na–Na 3.90 Å.", "Formation energy: −1.783 eV per atom, from bcc Na (space group Im-3m), hcp Sc (space group P6_3/mmc), trigonal Se (space group P3_121) and O₂ molecules.", "Magnetism: no moments survive from a start with parallel spins.", "Band gap (PBEsol): 3.79 eV, indirect, from Γ to the zone-boundary point k = (0, 0, 0.5). The least direct gap is 3.86 eV, at a point near k = (0, 0.17, 0). Here k is in the reciprocal axes of the conventional cell."]}, "run_times": {"this_calculation": ["The learned potential PET-MAD, first guess at the structure, which DFT may not use (40 atoms): 17 s on 4 vCPUs (AMD EPYC).", "VASP, PBEsol single point, 2 runs (40 atoms): 2.1 min (12 k-points, spin-polarised, light settings) and 4.2 min (36 k-points) on 32 vCPUs.", "The learned potential PET-OMat, finite-difference Hessian to precondition DFT's relaxation (40 atoms): 12 s on 4 vCPUs (Intel Xeon).", "VASP, PBEsol relaxation (40 atoms, 12 k-points, 4 steps): 7.3 min on 32 vCPUs (AMD EPYC).", "VASP, PBEsol single point with band energies (40 atoms, 16 k-points, bands at 107 k-points): 20 min on 32 vCPUs (AMD EPYC).", "Together these used 18 vCPU-hours."]}}